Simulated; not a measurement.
{"formula": "V2IrSi", "space_group": "Immm", "property": "magnetic ground state among collinear orders", "method": {"name": "r²SCAN", "program": "dft", "known_error": "On metals of V to Ni other than oxides and halides in our tests, it told rightly whether a magnet has a net moment or is an antiferromagnet in 82 of 96, made strong magnets' net moments 14% too large on average, and gave moments to 13 of 22 that have no magnetic order. Its competing phases and elements may have used any of our builds. Put on one zero, their energies agreed within 0.13 meV per atom in nine of ten, but about one magnetic run in fifty ended in another state."}, "notes": ["The values leave out spin–orbit coupling."], "structure": {"cell": {"a": 3.013, "b": 4.006, "c": 8.508}, "sites": [["V", "4i", 0, 0, 0.2523], ["Ir", "2b", 0, 0.5, 0.5], ["Si", "2d", 0.5, 0, 0.5]], "relaxed_in": "r²SCAN", "starting_structure": "a calculated one from the Alexandria database"}, "values": {"magnetic_order": "none", "kind_of_order_is_decided_in_this_method": true, "net_moment_μB_per_formula_unit": 0.0}, "ground_state": {"method": "r²SCAN", "program": "dft", "energy_above_hull_meV_per_atom": 100}, "notes_on_the_results": {"notes": ["No lower state came from starting with parallel or opposed spins."]}}